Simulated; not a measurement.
{"formula": "CsAgHgSe2", "space_group": "Cmme", "property": "band gap", "method": {"name": "HSE06, without phonons or spin–orbit coupling, but for the values that name the coupling", "program": "dft", "known_error": "In our tests on 80 compounds of Cu or Ag, HSE06 missed the measured gap by 0.35 eV on average, and was usually too narrow."}, "notes": ["The change that spin–orbit coupling makes to the gap is from HSE06 made self-consistent with it.", "Coordinates of k are in the reciprocal axes of the conventional cell."], "values": {"band_gap_eV": 1.91, "gap_type": "indirect", "valence_top_at": "zone-boundary point k = (0, 0, 0.5)", "conduction_bottom_at": "Γ", "least_direct_gap_eV": 2.39, "least_direct_gap_at": "Γ", "band_gap_with_spin_orbit_eV": 1.88, "least_direct_gap_with_spin_orbit_eV": 2.3}, "structure": {"cell": {"a": 6.509, "b": 14.377, "c": 6.498}, "sites": [["Cs", "4g", 0, 0.25, 0.2388], ["Ag", "4c", 0, 0, 0], ["Hg", "4b", 0.25, 0, 0.5], ["Se", "8m", 0, 0.1159, 0.7194]], "relaxed_in": "r²SCAN+rVV10", "starting_structure": "a calculated one from the Alexandria database"}, "ground_state": {"method": "r²SCAN+rVV10", "program": "dft", "energy_above_hull_meV_per_atom": 33, "band_gap_eV": 1.41, "band_gap_with_spin_orbit_eV": 1.39, "magnetic_order": "none"}, "run_times": {"this_property": ["HSE06 single point with band energies, 2 runs (10 atoms): 45 s (48 k-points, bands at 5 k-points) and 45 s (3×3×3 k-mesh, bands at 1 k-point) on 16 vCPUs (Intel Xeon).", "HSE06+SOC single point with band energies (10 atoms, 3×3×3 k-mesh, bands at 1 k-point): 92 s on 32 vCPUs (Intel Xeon).", "Together these used 73 vCPU-minutes."]}}